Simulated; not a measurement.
{"formula": "Sc2Zn15Ga2", "space_group": "R-3m", "property": "optical response and colour of a metal", "method": {"name": "r²SCAN", "program": "dft", "known_error": "In our tests on 21 metals, its reflectance near 633 nm missed the measured one by 4 percentage points in the median, but by 19 to 28 in copper, TiN and AuAl₂, and in an earlier test by 38 in VN."}, "notes": ["The spectrum is that of independent particles, without local fields or spin–orbit coupling. The free electrons' damping isn't calculated, but taken as 0.1 eV. The transitions between bands are smeared by 0.1 eV, and their lifetimes, which would smooth peaks and dips, are left out.", "A reflectance is a flat surface's at normal incidence, and the colour is that of its mirror reflection in daylight. They and ε are means over polarisations. The film is free-standing and has that mean ε, and the sunlight is AM1.5G. The sphere is far smaller than the wavelength, and a value for a range is a mean over photon energy. The dip is the lowest clear local minimum from 390 to 750 nm, and its place is only rough.", "The lowest plasmon is taken as the first energy at which ε₁ rises through zero with an ε₂ under 2, or under 5 if that zero is sharp. The strongest peak of energy loss can lie far higher. Over 8 eV ε₁ often grazes zero, so the plasmon can be many eV wide, and another zero could have counted. Its energy hasn't been tested against measurement."], "structure": {"cell": {"a": 8.845, "c": 12.741}, "sites": [["Sc", "6c", 0, 0, 0.3314], ["Zn", "9d", 0.5, 0, 0.5], ["Zn", "18f", 0.3165, 0, 0], ["Zn", "18h", 0.1606, 0.8394, 0.4911], ["Ga", "6c", 0, 0, 0.0992]], "relaxed_in": "r²SCAN", "starting_structure": "a calculated one from the Alexandria database"}, "values": {"unscreened_plasma_energy_of_free_electrons_eV": 4.36, "least_unscreened_plasma_energy_over_polarisations_eV": 4.12, "polarisation_of_plasmon_and_onset": "along c", "lowest_plasmon_eV": 12.93, "interband_onset_eV": null, "reflectance_percent": {"450 nm": 67, "550 nm": 61, "633 nm": 60, "650 nm": 59}, "permittivity_at_633_nm": {"ε1": 3.4, "ε2": 32}, "dip_in_reflectance": {"wavelength_nm": 660, "reflectance_percent": 59}, "interband_ε2": {"0.5 eV": 67, "0.75 eV": 56, "1 eV": 53, "1.25 eV": 39, "1.5 eV": 35, "2 eV": 32, "3 eV": 25, "5 eV": 5.0}, "colour_CIELAB": {"L*": 83, "a*": 1, "b*": -5, "C*": 5}, "sunlight_absorbed_by_an_opaque_piece_percent": 35, "daylight_through_a_10_nm_film_percent": 12, "width_of_hyperbolic_range_eV": 0.0, "absorption_of_a_small_sphere_in_water_um2_per_um3": {"400 to 700 nm": 7.9, "700 to 1350 nm": 3.7}, "mean_interband_ε2_from_800_to_2500_nm": 49}, "ground_state": {"method": "r²SCAN", "program": "dft", "energy_above_hull_meV_per_atom": 18, "magnetic_order": "none"}, "notes_on_the_results": {"notes": ["The free electrons' plasma energy is 4.36 eV (4.1 across c and 4.8 along c). The plasmon is given for light polarised along c, where the crystal conducts best. That polarisation's ε₁ first rises through zero at 1.22 eV, but with an ε₂ of 29 that is too damped to count as a plasmon. The lowest zero that is sharp, or has little loss, is the plasmon at 12.93 eV.", "For light polarised along c, the ε₂ of the transitions between bands is already over 1 at 0.3 eV, the lowest energy that is looked at, so no onset is given. A clear window, in which it stays under 1 just above the plasmon, is looked for only where the plasmon lies under 5 eV.", "At 633 nm, depending on the polarisation, it reflects 62% across c and 55% along c, a contrast of 7 points.", "The absorption of a small sphere of it in water has no strong, clear peak between 0.5 and 5 eV, but rises to 48 μm² per μm³ by 5 eV. The sphere's plasmon needs ε₁ near −3.5 and a small ε₂.", "From 2.03 eV to 2.67 eV, ε₁ is negative for one polarisation and positive for another, and that is the widest of several such stretches. But to count as hyperbolic it has to be larger in size than ε₂ in both, and no such range is 0.05 eV wide. Within that stretch it comes nearest at 2.48 eV, where ε is −7.4 + 35i across c and 7.0 + 34i along c."]}, "run_times": {"this_property": ["r²SCAN single point with independent-particle optics (19 atoms, 200 k-points, 214 bands, k·p interpolation between the k-points): 4.3 min on 4 vCPUs (Intel Xeon)."]}}